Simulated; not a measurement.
{"formula": "Ca5CdPb3", "space_group": "P6_3/mcm", "property": "orbital make-up of the electronic states", "method": {"name": "r²SCAN, with Löwdin's projections of the states", "program": "our DFT code", "known_error": "In our tests on 61 crystals, our DFT code and VASP agreed within 0.05 eV on a centre and 1 point on a share nine times in ten, but another choice of orbitals often changes a share by 10 to 60% of itself, and typically moves a centre by 0.1 eV, or by 0.3 for an early metal's d and 0.7 for a metal's p."}, "notes": ["Our DFT code projects the states on free atoms' orbitals, made orthogonal by Löwdin's method, and our own script averages over energy, so counts and shares are approximate.", "A shell's centre is the mean energy of the middle 80% of its filled states, over all its element's atoms, and its marks are the means around their 10% and 90% points. Its count includes its share of the bonds, so a formally empty shell has one too.", "In our tests against measurement (in arXiv:1505.05245 and arXiv:2007.11150), r²SCAN put the d states of Zn and Cd 1.6 to 3.2 eV too high.", "Energies are from the Fermi level, and states are counted down to −17 eV. A shell may have gaps between its marks, so its centre is a mean and needn't be a level. Weight in a distant band can pull a mark far out, and the centre too.", "Densities of states are of both spins, and are converged to about 5%, except beside narrow peaks and in dips. Those at the Fermi level are averaged over about 0.1 eV, so beside a steep edge they take in its tail.", "The rest of the states lies in shells that aren't named, such as most elements' outer s, or in no orbital, as between the atoms. Most metals' empty p shells aren't projected on, so their neighbours' counts and shares take in part of that weight.", "The empty d shell of Ca is projected on for the shares, and not for the counts.", "The d shell of Ca is wide enough to take in part of the neighbours' states, so its weight at the Fermi level can be too high.", "These states are calculated without spin–orbit coupling, which would split Pb 6p."], "values": {"filled_shells": {"Cd 4d": {"electrons_per_atom": 10.0, "centre_eV": -9.09, "lower_mark_eV": -9.2, "upper_mark_eV": -8.9}, "Pb 6s": {"electrons_per_atom": 1.8, "centre_eV": -8.3, "lower_mark_eV": -8.8, "upper_mark_eV": -6.6}, "Pb 6p": {"electrons_per_atom": 4.1, "centre_eV": -1.36, "lower_mark_eV": -2.8, "upper_mark_eV": -0.3}}, "states_at_the_fermi_level_per_eV_per_atom": 0.67, "mean_states_per_eV_per_atom_in_ranges_from_the_fermi_level": {"−1.5 to 0 eV": 0.71, "−0.3 to 0 eV": 0.63, "0 to 0.3 eV": 0.6, "0 to 1.5 eV": 0.39}, "shares_at_the_fermi_level_percent": {"Pb 6p": 50, "Ca 3d": 40, "the rest": 9}, "states_at_the_fermi_level_per_eV_per_atom_of_its_element": {"Ca 3d": 0.49, "Cd 4d": 0.013, "Pb 6s": 0.008, "Pb 6p": 1.01}}, "structure": {"cell": {"a": 9.53, "c": 6.914}, "sites": [["Ca", "4d", "1/3", "2/3", 0], ["Ca", "6g", 0.2844, 0, 0.25], ["Cd", "2b", 0, 0, 0], ["Pb", "6g", 0.6231, 0, 0.25]], "relaxed_in": "r²SCAN", "starting_structure": "a calculated one from the Materials Cloud three-dimensional crystals database, as copied in the data set Massive Atomic Diversity"}, "ground_state": {"method": "r²SCAN", "program": "our DFT code", "energy_above_hull_meV_per_atom": 38, "magnetic_order": "none"}, "notes_on_the_results": {"notes": ["Within 1.5 eV of the Fermi level the density of states, per eV and atom and averaged over about 0.1 eV, is highest (0.96) at −1.05 eV. It stays above half of that from −1.83 to +0.23 eV, which reaches beyond those 1.5 eV. Within 1.5 eV of the Fermi level it is lowest (0.098) at +0.60 eV."]}, "run_times": {"this_property": ["Our DFT code, r²SCAN single point with density of states, 2 runs (18 atoms, 5×5×5 k-mesh, 640-point k-mesh for the density of states): 36 to 40 s each on 16 vCPUs (AMD EPYC).", "Of these, the runs added for the analysis of the shells (methods run: r²SCAN) used 9.6 vCPU-minutes.", "Of these, the runs added for the analysis of the Fermi level (methods run: r²SCAN) used 11 vCPU-minutes.", "A calculation may also rest on runs that weren't added for it."]}}